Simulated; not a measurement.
{"formula": "Ca3Ag3Sb2As", "space_group": "P-62m", "property": "Bader charges", "method": {"name": "r²SCAN, with Bader's analysis of the density", "program": "our DFT code", "known_error": "In our tests on over 100 crystals, our DFT code's and VASP's mean charges of an element differed by 0.01 e in the median, and by about 0.3 e at most, in perchlorates, where our DFT code's match a calculation with all the electrons."}, "notes": ["A Bader charge is not an oxidation state: in a salt it's usually smaller, and in an alloy it also counts how the atoms share the space.", "Our own script averages the atoms' charges, and gives any maximum of the density on a bond between two like atoms of a non-metal or metalloid to those atoms.", "Electrons between the atoms, as in an electride, count as an atom's unless the density has a maximum there.", "The values leave out spin–orbit coupling.", "The remaining notes are on the crystal's structure and ground state.", "The ground state's two gaps alone don't show whether spin–orbit coupling has inverted the bands."], "caution": "The crystal's structure or ground state is in some doubt; see the notes after the results.", "structure": {"cell": {"a": 7.433, "c": 4.479}, "sites": [["Ca", "3f", 0.399, 0, 0], ["Ag", "3g", 0.7596, 0, 0.5], ["Sb", "2d", "1/3", "2/3", 0.5], ["As", "1a", 0, 0, 0]], "relaxed_in": "r²SCAN", "starting_structure": "a calculated one from the Open Quantum Materials Database"}, "values": {"mean_charges_e": {"Ca": 1.41, "Ag": -0.18, "Sb": -1.3, "As": -1.08}, "mean_basin_volumes_Å3": {"Ca": 14.4, "Ag": 23.1, "Sb": 37.3, "As": 27.4}}, "ground_state": {"method": "r²SCAN", "program": "our DFT code", "energy_above_hull_meV_per_atom": 23, "magnetic_order": "none"}, "notes_on_the_results": {"notes": ["The remaining notes are on the crystal's structure and ground state.", "The ground state's bands, in r²SCAN, touch or overlap only slightly, and that functional can close a real gap."]}, "run_times": {"this_property": ["Our DFT code, r²SCAN single point with Bader charges (9 atoms, 225 k-points): 19 s on 4 vCPUs (AMD EPYC)."]}}